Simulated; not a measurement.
{"material": "amorphous SiO₂/largely crystalline HfO₂ with an oxide layer of 50% Ge and 50% V, at 3.6×10¹⁴ cations/cm²", "family": "thinner and thicker dipole layers between amorphous silica and largely crystalline hafnia", "design": {"dopant": "V", "codopant": "Ge", "share": 50, "cations": 4}, "added_cations_1e14_per_cm2": {"Ge": 1.81, "V": 1.81}, "method": "Learned potentials made this structure. NEP89 quenched the two films, and PET-MAD relaxed them, and then, with every mass set to 25 u, melted the middle of the stack at 5000 K, held it at 3200 K for 4.5 ps, cooled it to 1400 K in 9 ps and then to 100 K, and relaxed it. r²SCAN at 500 eV (PAW, Γ point, dipole correction) then relaxed it for up to 12 steps, towards 0.12 eV/Å. Atoms tagged 0 stayed where the potentials put them, and those tagged 2 moved as one body. The undoped stacks' and crystalline oxides' values were calculated beforehand in the DFT code, with the same PAW files. A threshold shift is the vacuum step of a blank, which is the same stack with a layer of HfO₂, less this stack's. The blank's layer has as many cations as this one. What HSE06 adds to the blank is taken from a blank with eight. No cell was tested for whether bonds still join the silica to the hafnia.", "check_against_measurements": "At this dose the method failed its check. With La, Al and Y, mean shifts from the blank were 0.165 V off, where predicting no shift gives 0.166, though the three came out in the measured order. From the stack with no layer, which wasn't the check's zero, they were 0.05 V off. The measured values were interpolated or scaled from other doses, and the other elements and quantities are unchecked at this one. No measured shift was compared for Ge. No measured shift was compared for V.", "limits": "There is no silicon channel, gate metal or fixed charge, and the layer was put at the interface by hand. The potentials have no explicit long-range electrostatics. PET-MAD's energies favour large dipoles more than r²SCAN's do, so it probably exaggerates differences between layers. The slab's free faces can set its gap. The melt's height is fixed by an assumed volume for each oxide, which the added thickness mostly repeats.", "note": "This is one small glass. Its step scatters from glass to glass by 0.6 to 1.2 V, depending on the layer, so only the mean of many is a prediction. A state's shares are as the DFT code divides it among the atoms, and another division would give other shares.", "zero_of_the_shifts": "The blank only adds HfO₂ to HfO₂, which should shift nothing, yet its vacuum step lies 0.21 ± 0.05 V from that of the stack with no layer, for an unknown cause. So the zero of these shifts is unsure by about that much, and those from the blank were mostly more negative than the measured ones. This layer's mean shift is negative from the blank and positive from the stack with no layer, so the calculation doesn't show which way it moves a threshold.", "threshold_shift_of_all_cells_V": {"mean": -0.14, "standard_error": 0.072, "cells": 121, "mean_from_the_stack_with_no_layer": 0.063}, "r2SCAN": {"vacuum_step_hafnia_less_silica_eV": -1.963, "slab_gap_eV": 2.404, "highest_filled_state_shares": {"Si": 0.01, "O": 0.93, "Hf": 0.03, "V": 0.03, "Ge": 0.0}, "lowest_empty_state_shares": {"Si": 0.0, "O": 0.29, "Hf": 0.04, "V": 0.67, "Ge": 0.01}, "threshold_shift_V": 0.361, "largest_force_left_eV_per_angstrom": 0.1, "dopants": {"Ge": {"effective_coordination_number": 4.63, "oxygen_bond_angstrom": 1.835, "share_of_its_oxygens_on_Si": 0.1, "share_of_its_oxygens_on_Hf": 1.0}, "V": {"effective_coordination_number": 3.68, "oxygen_bond_angstrom": 1.712, "share_of_its_oxygens_on_Si": 0.12, "share_of_its_oxygens_on_Hf": 0.75}}, "Si_O_Si_bridges": 44, "oxygens_on_one_Si": 8, "O_O_bonds": 0}, "structure_from_the_learned_potentials": {"cell_angstrom": [10.5, 10.5, 28.0], "elements": "Si Si O O Si O O Si O Si Si Si O O O O Si Si O O O O Si O O O O O Si O Si O O O O O Si O Si O Si O O O O O O O O O Si O Si Si Si Si O Si O O O O O Si Si O O O O O O Si O O O O O O Hf O O O O O Hf O O Hf O Hf O O Hf O O O Hf Hf O Hf Hf O O Hf O O O O Hf Hf O Hf Hf Hf O O O O Hf O O O O O O O Hf O Hf Hf O O Hf O O O O Hf Hf Hf O Hf O O O O V Ge Ge O O O O O O O V", "tags": "1001111011100101110100101010010110101001110001111110100011100001001110101122122121122222211111211212222112122221212111122211111121222121212111221111111111111", "positions_angstrom": [[4.481, 5.878, 13.3], [10.06, 7.42, 6.301], [2.42, 7.739, 7.44], [3.716, 7.943, 9.688], [0.43, 9.808, 14.117], [0.679, 3.416, 9.497], [6.415, 4.476, 10.459], [6.4, 3.985, 6.848], [5.477, 10.317, 10.681], [3.171, 1.912, 11.42], [8.483, 2.168, 11.392], [7.18, 6.887, 5.995], [9.618, 8.591, 7.353], [2.112, 3.097, 11.745], [2.889, 2.609, 8.364], [0.67, 9.497, 9.934], [0.625, 3.425, 11.121], [7.752, 4.396, 9.61], [6.654, 5.325, 5.905], [0.197, 4.924, 11.561], [2.307, 5.9, 5.644], [6.117, 7.909, 5.264], [5.003, 4.068, 11.016], [0.992, 3.598, 6.838], [3.983, 4.694, 9.936], [8.722, 7.001, 5.435], [9.705, 7.558, 11.179], [6.251, 1.048, 8.412], [8.091, 9.01, 7.718], [5.013, 4.502, 12.574], [3.432, 8.661, 8.29], [2.33, 0.923, 10.466], [9.366, 3.347, 14.472], [0.709, 1.144, 8.285], [8.465, 3.042, 10.035], [4.889, 4.062, 7.417], [9.446, 5.986, 11.492], [2.571, 5.163, 8.118], [4.986, 8.916, 5.89], [1.679, 7.478, 11.325], [1.585, 0.156, 9.256], [4.577, 2.514, 10.836], [0.806, 8.001, 5.397], [0.138, 6.085, 7.062], [6.625, 2.439, 6.267], [5.569, 7.206, 18.094], [7.86, 0.787, 10.825], [8.792, 5.87, 12.978], [10.094, 2.281, 11.719], [8.616, 5.639, 10.134], [3.243, 7.783, 11.208], [2.778, 10.134, 8.283], [0.458, 8.541, 11.244], [1.266, 2.675, 8.173], [3.678, 4.028, 8.484], [6.469, 0.862, 6.787], [4.132, 6.736, 11.996], [4.658, 10.201, 12.088], [1.935, 2.836, 14.52], [7.447, 4.266, 8.047], [7.717, 10.283, 6.731], [4.834, 8.659, 7.496], [3.55, 8.438, 5.203], [6.779, 0.198, 9.765], [1.484, 5.181, 6.892], [7.299, 7.582, 7.481], [3.859, 1.026, 12.608], [7.627, 9.432, 9.197], [5.66, 9.576, 13.214], [5.354, 0.035, 5.862], [3.431, 9.201, 11.918], [2.321, 7.546, 5.825], [1.098, 9.575, 17.791], [0.176, 6.667, 15.117], [3.737, 4.316, 22.746], [6.183, 7.811, 22.794], [7.224, 0.687, 19.148], [6.502, 6.059, 20.982], [7.619, 0.811, 21.262], [5.214, 2.634, 18.033], [3.782, 6.056, 20.785], [7.537, 2.613, 12.631], [1.925, 6.002, 17.183], [9.036, 9.558, 20.785], [7.62, 4.31, 21.268], [8.99, 7.811, 22.742], [3.736, 0.812, 22.737], [2.371, 7.808, 21.263], [6.178, 0.806, 22.786], [7.086, 2.826, 14.559], [10.425, 0.883, 14.244], [6.498, 8.642, 16.131], [9.903, 9.129, 18.84], [5.491, 6.694, 14.273], [8.984, 0.813, 22.738], [4.547, 5.249, 16.73], [9.204, 5.39, 14.858], [10.284, 6.058, 22.371], [8.182, 6.201, 16.713], [2.371, 4.31, 21.268], [5.036, 9.556, 22.365], [6.501, 2.561, 20.979], [1.256, 9.559, 20.984], [1.146, 7.954, 16.239], [7.146, 4.758, 15.089], [6.181, 4.306, 22.797], [10.3, 7.395, 18.078], [9.03, 2.564, 20.785], [5.033, 6.057, 22.373], [2.368, 0.811, 21.266], [3.781, 2.567, 20.787], [8.851, 5.995, 18.6], [7.622, 7.808, 21.267], [3.442, 2.511, 18.699], [1.252, 6.058, 20.976], [8.601, 9.845, 17.572], [10.468, 4.684, 18.717], [7.955, 7.877, 19.156], [7.105, 2.498, 18.388], [8.988, 4.316, 22.743], [3.784, 9.556, 20.781], [1.251, 2.559, 20.976], [2.618, 0.703, 19.055], [4.847, 0.205, 15.51], [2.754, 4.437, 19.115], [7.726, 2.195, 16.555], [9.041, 0.478, 15.978], [7.389, 0.56, 14.714], [10.283, 9.558, 22.372], [3.685, 6.402, 18.324], [0.933, 7.806, 22.793], [0.927, 0.811, 22.795], [5.033, 2.559, 22.372], [2.42, 3.144, 17.064], [0.931, 4.307, 22.793], [7.665, 4.345, 19.067], [3.74, 7.81, 22.736], [6.473, 9.113, 18.176], [10.282, 2.559, 22.37], [6.152, 6.332, 16.096], [2.647, 7.933, 19.247], [3.506, 3.779, 15.33], [6.507, 9.557, 20.974], [9.03, 6.061, 20.785], [0.27, 4.35, 16.166], [9.848, 9.229, 15.252], [6.04, 9.903, 14.884], [2.948, 9.465, 18.282], [0.346, 2.52, 15.06], [0.292, 9.465, 12.559], [4.698, 9.869, 18.226], [3.127, 8.131, 16.943], [1.77, 9.227, 14.784], [5.141, 2.869, 14.869], [3.259, 5.375, 14.225], [10.434, 1.726, 16.602], [1.196, 4.493, 17.565]]}, "structure_after_r2SCAN": {"cell_angstrom": [10.5, 10.5, 28.0], "elements": "Si Si O O Si O O Si O Si Si Si O O O O Si Si O O O O Si O O O O O Si O Si O O O O O Si O Si O Si O O O O O O O O O Si O Si Si Si Si O Si O O O O O Si Si O O O O O O Si O O O O O O Hf O O O O O Hf O O Hf O Hf O O Hf O O O Hf Hf O Hf Hf O O Hf O O O O Hf Hf O Hf Hf Hf O O O O Hf O O O O O O O Hf O Hf Hf O O Hf O O O O Hf Hf Hf O Hf O O O O V Ge Ge O O O O O O O V", "tags": "1001111011100101110100101010010110101001110001111110100011100001001110101122122121122222211111211212222112122221212111122211111121222121212111221111111111111", "positions_angstrom": [[4.584, 5.863, 13.269], [10.06, 7.42, 6.301], [2.42, 7.739, 7.44], [3.761, 7.951, 9.679], [0.716, 9.718, 14.051], [0.697, 3.432, 9.487], [6.444, 4.379, 10.495], [6.4, 3.985, 6.848], [5.469, 10.3, 10.651], [3.184, 1.86, 11.409], [8.545, 2.131, 11.336], [7.18, 6.887, 5.995], [9.618, 8.591, 7.353], [2.149, 3.069, 11.72], [2.889, 2.609, 8.364], [0.697, 9.442, 9.891], [0.662, 3.387, 11.103], [7.762, 4.357, 9.611], [6.654, 5.325, 5.905], [0.22, 4.87, 11.575], [2.307, 5.9, 5.644], [6.117, 7.909, 5.264], [5.008, 4.003, 11.011], [0.992, 3.598, 6.838], [4.008, 4.668, 9.939], [8.722, 7.001, 5.435], [9.771, 7.508, 11.146], [6.251, 1.048, 8.412], [8.091, 9.01, 7.718], [4.98, 4.415, 12.58], [3.432, 8.661, 8.29], [2.316, 0.874, 10.48], [9.628, 3.253, 14.417], [0.709, 1.144, 8.285], [8.512, 3.003, 9.979], [4.889, 4.062, 7.417], [9.487, 5.951, 11.493], [2.571, 5.163, 8.118], [4.986, 8.916, 5.89], [1.759, 7.413, 11.285], [1.579, 0.14, 9.244], [4.581, 2.454, 10.804], [0.806, 8.001, 5.397], [0.138, 6.085, 7.062], [6.625, 2.439, 6.267], [5.91, 7.1, 18.003], [7.852, 0.77, 10.817], [8.897, 5.875, 13.006], [10.156, 2.202, 11.648], [8.612, 5.594, 10.17], [3.319, 7.746, 11.197], [2.778, 10.134, 8.283], [0.536, 8.473, 11.194], [1.266, 2.675, 8.173], [3.678, 4.028, 8.484], [6.469, 0.862, 6.787], [4.245, 6.702, 11.952], [4.703, 10.17, 12.08], [2.209, 2.728, 14.428], [7.447, 4.266, 8.047], [7.717, 10.283, 6.731], [4.834, 8.659, 7.496], [3.55, 8.438, 5.203], [6.776, 0.186, 9.751], [1.484, 5.181, 6.892], [7.299, 7.582, 7.481], [3.882, 0.982, 12.6], [7.631, 9.421, 9.198], [5.778, 9.579, 13.158], [5.354, 0.035, 5.862], [3.499, 9.137, 11.958], [2.321, 7.546, 5.825], [1.449, 9.471, 17.685], [0.467, 6.545, 15.052], [4.1, 4.201, 22.645], [6.545, 7.695, 22.693], [7.577, 0.569, 19.058], [6.865, 5.944, 20.88], [7.982, 0.696, 21.16], [5.574, 2.572, 18.016], [4.144, 5.94, 20.684], [7.668, 2.616, 12.602], [2.234, 5.905, 17.11], [9.399, 9.443, 20.684], [7.982, 4.195, 21.166], [9.353, 7.696, 22.641], [4.099, 0.696, 22.636], [2.734, 7.693, 21.162], [6.54, 0.691, 22.685], [7.32, 2.735, 14.542], [10.73, 0.793, 14.208], [6.81, 8.555, 16.02], [10.269, 9.036, 18.731], [5.699, 6.6, 14.189], [9.347, 0.698, 22.637], [4.848, 5.168, 16.628], [9.475, 5.296, 14.807], [10.647, 5.943, 22.27], [8.499, 6.109, 16.628], [2.734, 4.195, 21.167], [5.398, 9.441, 22.264], [6.864, 2.446, 20.878], [1.619, 9.444, 20.882], [1.474, 7.845, 16.114], [7.401, 4.661, 15.053], [6.544, 4.19, 22.696], [10.634, 7.302, 17.963], [9.392, 2.449, 20.684], [5.396, 5.942, 22.272], [2.73, 0.695, 21.165], [4.143, 2.451, 20.686], [9.187, 5.902, 18.494], [7.985, 7.693, 21.166], [3.783, 2.399, 18.591], [1.614, 5.943, 20.875], [8.944, 9.739, 17.485], [10.805, 4.591, 18.626], [8.296, 7.764, 19.06], [7.458, 2.394, 18.339], [9.351, 4.201, 22.642], [4.146, 9.441, 20.68], [1.613, 2.444, 20.875], [2.972, 0.586, 18.952], [5.194, 0.16, 15.532], [3.069, 4.313, 19.021], [8.008, 2.064, 16.495], [9.336, 0.389, 15.892], [7.686, 0.447, 14.609], [10.646, 9.443, 22.271], [4.035, 6.297, 18.213], [1.295, 7.691, 22.692], [1.29, 0.695, 22.694], [5.396, 2.444, 22.271], [2.785, 3.053, 16.953], [1.294, 4.191, 22.692], [8.021, 4.248, 18.98], [4.103, 7.694, 22.634], [6.832, 9.01, 18.072], [10.644, 2.444, 22.269], [6.438, 6.248, 15.985], [3.008, 7.832, 19.144], [3.748, 3.72, 15.199], [6.87, 9.442, 20.872], [9.393, 5.946, 20.684], [0.627, 4.218, 16.071], [10.195, 9.127, 15.233], [6.31, 9.83, 14.799], [3.302, 9.348, 18.162], [0.621, 2.449, 15.017], [0.426, 9.388, 12.516], [5.052, 9.754, 18.124], [3.474, 8.018, 16.823], [2.078, 9.105, 14.643], [5.39, 2.778, 14.834], [3.387, 5.424, 14.256], [10.711, 1.643, 16.557], [1.541, 4.393, 17.487]]}, "run_times": ["melt and quench of 2 cells with the learned potential PET-MAD, 64 runs (157 atoms): 1,964 to 4,456 s each on 4 vCPUs (AMD EPYC, Intel Xeon).", "r²SCAN relaxation, 128 runs (157 atoms): 90 to 927 s each on 16 vCPUs (AMD EPYC, Intel Xeon).", "HSE06 single point, 4 runs (157 atoms): 409 to 701 s each on 16 vCPUs (AMD EPYC)."]}